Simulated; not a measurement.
{"formula": "C12H7Br2N", "space_group": "P2_1", "property": "refractive index and optical absorption", "method": {"name": "r²SCAN+rVV10 by independent particles, moved to HSE06's gap, without excitons, local fields, phonons or spin–orbit coupling", "program": "dft", "known_error": "In our tests on three crystals of molecules or rare-gas atoms the refractive index was 6 to 9% too high, partly because their relaxed cells are denser than the measured ones."}, "notes": ["Local fields, which are strong in a molecule or a molecular ion, would lower the index most along its bonds, and can halve the birefringence.", "The onsets rest on HSE06's gap, which is too narrow in such crystals, and leave out excitons, which lower a real edge and so take back much of that error, or reverse it. In our two tests, that gap lay 0.3 and 0.4 eV above the measured edge of absorption.", "Coordinates of k are in the reciprocal axes of the conventional cell.", "The remaining notes are on the crystal's structure and ground state.", "In a crystal of molecules, the gap in r²SCAN+rVV10 was typically 35 to 45% narrower than by G₀W₀ in our tests."], "values": {"refractive_index_at_long_wavelengths": 1.95, "electronic_permittivity": 3.82, "refractive_index_at_589_nm": 2.04, "refractive_index_at_589_nm_by_polarisation": {"along a": 1.71, "along b": 2.01, "along c": 2.36}, "birefringence_at_long_wavelengths": 0.545, "birefringence_at_589_nm": 0.652, "abbe_number": 14, "onset_of_direct_absorption_at_1_per_μm_eV": 3.67, "onset_above_band_gap_eV": 0.06, "onset_of_direct_absorption_at_10_per_μm_eV": 3.7, "direct_absorption_at_589_nm_per_μm": 0, "efficiency_of_an_ideal_solar_cell_0.5_μm_thick_by_direct_absorption_percent": 0.6}, "structure": {"cell": {"a": 3.864, "b": 10.93, "c": 11.803, "beta": 89.71}, "sites": [["C", "2a", 0.0478, 0, 0.4309], ["C", "2a", 0.0796, 0.9218, 0.8417], ["C", "2a", 0.1105, 0.9515, 0.5378], ["C", "2a", 0.126, 0.9156, 0.7249], ["C", "2a", 0.1511, 0.9329, 0.3369], ["C", "2a", 0.1936, 0.8238, 0.9063], ["C", "2a", 0.2788, 0.8372, 0.552], ["C", "2a", 0.2876, 0.8142, 0.672], ["C", "2a", 0.3222, 0.8213, 0.3511], ["C", "2a", 0.3537, 0.7239, 0.8537], ["C", "2a", 0.3908, 0.772, 0.4567], ["C", "2a", 0.4059, 0.7171, 0.7381], ["H", "2a", 0.0487, 0.499, 0.1187], ["H", "2a", 0.0812, 0.5871, 0.5796], ["H", "2a", 0.1025, 0.5761, 0.3415], ["H", "2a", 0.0996, 0.9668, 0.2524], ["H", "2a", 0.1553, 0.8241, 0.9973], ["H", "2a", 0.4691, 0.1865, 0.5349], ["H", "2a", 0.467, 0.1387, 0.2996], ["N", "2a", 0.0263, 0.9975, 0.6427], ["Br", "2a", 0.467, 0.7353, 0.2185], ["Br", "2a", 0.4931, 0.0909, 0.055]], "relaxed_in": "r²SCAN+rVV10", "starting_structure": "a measured one from the Crystallography Open Database"}, "ground_state": {"method": "r²SCAN+rVV10", "program": "dft", "energy_above_hull_meV_per_atom": 238, "magnetic_order": "none"}, "notes_on_the_results": {"notes": ["Every transition is moved up by 0.69 eV, which makes the least direct gap 3.67 eV, as in HSE06. The band gap in HSE06 is 3.61 eV, and without phonons nothing is absorbed between the two.", "The transition across r²SCAN+rVV10's least direct gap, at the zone-boundary point k = (0.5, 0, 0), is weak: its Kane energy 2|p|²/m is 0.13 eV, as a mean over polarisations. The first transition at that point whose mean Kane energy is 1 eV or more lies 0.74 eV higher. But absorption is strong just above that gap, so the transition across the least direct gap doesn't describe the edge.", "Some polarisation reaches 1 per μm at 3.67 eV, and at 4.01 eV all of them do, a spread of 0.34 eV. The first polarisation lies along b and the last along c, 90° apart.", "Up to 11 eV, the mean ε₂, smoothed by 0.1 eV, has 5 peaks, of which the lowest in energy and the most prominent are 6.4 at 4.4 eV, 6.6 at 4.8 eV, 2.3 at 6.9 eV and 3.3 at 9.4 eV.", "The remaining notes are on the crystal's structure and ground state.", "Its volume ends 5% smaller than in the measured structure from which it began. The calculation leaves out thermal and zero-point expansion."]}, "run_times": {"this_property": ["HSE06 single point with band energies (44 atoms, 24 k-points, bands at 5 k-points): 35 s on 32 vCPUs (AMD EPYC).", "r²SCAN+rVV10 single point with independent-particle optics (44 atoms, 40 k-points, 20-point k-mesh for the optics, 189 bands, k·p interpolation between the k-points): 36 s on 16 vCPUs (AMD EPYC).", "r²SCAN+rVV10 single point with independent-particle optics (44 atoms, 40 k-points, 1 k-point for the optics, 64 empty bands): 29 s on 16 vCPUs (AMD EPYC).", "Together these used 36 vCPU-minutes."]}}